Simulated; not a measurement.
{"formula": "LaMgAg2", "space_group": "Fm-3m", "property": "optical response and colour of a metal", "method": {"name": "r²SCAN", "program": "dft", "known_error": "In our tests on 21 metals, its reflectance near 633 nm missed the measured one by 4 percentage points in the median, but by 19 to 28 in copper, TiN and AuAl₂, and in an earlier test by 38 in VN."}, "notes": ["The spectrum is that of independent particles, without local fields or spin–orbit coupling. The free electrons' damping isn't calculated, but taken as 0.1 eV. The transitions between bands are smeared by 0.1 eV, and their lifetimes, which would smooth peaks and dips, are left out.", "A reflectance is a flat surface's at normal incidence, and the colour is that of its mirror reflection in daylight. They and ε are means over polarisations. The film is free-standing and has that mean ε, and the sunlight is AM1.5G. The sphere is far smaller than the wavelength, and a value for a range is a mean over photon energy.", "r²SCAN puts the filled d bands of Ag too high, so any transitions from them begin too low, in a true metal by some tenths of an eV. r²SCAN misplaces the f levels of La, so the transitions from or to them are unreliable.", "The lowest plasmon is taken as the first energy at which ε₁ rises through zero with an ε₂ under 2, or under 5 if that zero is sharp. The strongest peak of energy loss can lie far higher. Over 8 eV ε₁ often grazes zero, so the plasmon can be many eV wide, and another zero could have counted. Its energy hasn't been tested against measurement."], "caution": "The crystal's structure or ground state is in some doubt; see the notes after the results.", "structure": {"cell": {"a": 7.233}, "sites": [["La", "4a", 0, 0, 0], ["Mg", "4b", 0.5, 0.5, 0.5], ["Ag", "8c", 0.25, 0.25, 0.25]], "relaxed_in": "r²SCAN", "starting_structure": "a calculated one from the Materials Project"}, "values": {"unscreened_plasma_energy_of_free_electrons_eV": 4.79, "lowest_plasmon_eV": 10.81, "interband_onset_eV": null, "reflectance_percent": {"450 nm": 48, "550 nm": 58, "633 nm": 62, "650 nm": 62}, "permittivity_at_633_nm": {"ε1": -8.0, "ε2": 14}, "interband_ε2": {"0.5 eV": 32, "0.75 eV": 29, "1 eV": 25, "1.25 eV": 18, "1.5 eV": 19, "2 eV": 13, "3 eV": 6.4, "5 eV": 8.2}, "plasmonic_quality_−ε1/ε2_at_633_nm": 0.55, "colour_CIELAB": {"L*": 81, "a*": 1, "b*": 9, "C*": 9}, "sunlight_absorbed_by_an_opaque_piece_percent": 39, "daylight_through_a_10_nm_film_percent": 37, "absorption_of_a_small_sphere_in_water_um2_per_um3": {"400 to 700 nm": 29, "700 to 1350 nm": 6.7}, "mean_interband_ε2_from_800_to_2500_nm": 24}, "ground_state": {"method": "r²SCAN", "program": "dft", "energy_above_hull_meV_per_atom": 24, "magnetic_order": "none"}, "notes_on_the_results": {"notes": ["The mean ε₁ first rises through zero at 3.50 eV, but with an ε₂ of 3.7 that is too damped to count as a plasmon. With such a loss a zero counts only if its width is under a fifth of its energy, and this one's width is 0.76 eV. The lowest zero that is sharp, or has little loss, is the plasmon at 10.81 eV.", "Up to 8 eV, the mean ε₂ of the transitions between bands has local peaks of 8.4 at 4.9 eV and 3.7 at 7.5 eV. It is already over 1 at 0.3 eV, the lowest energy that is looked at, so no onset is given. A clear window, in which it stays under 1 just above the plasmon, is looked for only where the plasmon lies under 5 eV.", "Between 0.5 and 5 eV, a small sphere of it in water absorbs with its most prominent peak at 3.32 eV, where its cross-section for each volume is 74 μm² per μm³ and ε is −1.8 + 4.1i. The sphere's plasmon needs ε₁ near −3.5 and a small ε₂.", "The remaining notes are on the crystal's structure and ground state.", "Another structure of this formula, one built by analogy with a form of LaMgCu₂, in space group P6_3/mmc, lies 24 meV per atom below the crystal."]}, "run_times": {"this_property": ["r²SCAN single point with independent-particle optics (4 atoms, 9×9×9 k-mesh, 71 bands, k·p interpolation between the k-points): 26 s on 4 vCPUs (AMD EPYC)."]}}